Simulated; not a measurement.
{"formula": "Ra2ZnF6", "space_group": "I4/mmm", "property": "band gap", "method": {"name": "HSE06, without phonons or spin–orbit coupling, but for the values that name the coupling", "program": "dft"}, "notes": ["The change that spin–orbit coupling makes to the gap is from HSE06 made self-consistent with it.", "Coordinates of k are in the reciprocal axes of the conventional cell.", "The remaining notes are on the crystal's structure and ground state.", "Nearly all the compounds of Ra from which the hull is built are copies of like elements' compounds, so a missing competing phase is likelier than usual."], "structure": {"cell": {"a": 4.198, "c": 16.321}, "sites": [["Ra", "4e", 0, 0, 0.3521], ["Zn", "2a", 0, 0, 0], ["F", "4c", 0, 0.5, 0], ["F", "4d", 0, 0.5, 0.25], ["F", "4e", 0, 0, 0.1181]], "relaxed_in": "r²SCAN", "starting_structure": "a guess, made by putting other elements into another crystal's structure, with its cell estimated from like compounds, by learned potentials and a fit to DFT's volumes"}, "values": {"band_gap_eV": 7.07, "gap_type": "indirect", "valence_top_at": "zone-boundary point k = (0.5, 0.5, 0)", "conduction_bottom_at": "Γ", "least_direct_gap_eV": 7.65, "least_direct_gap_at": "Γ", "band_gap_with_spin_orbit_eV": 7.07, "least_direct_gap_with_spin_orbit_eV": 7.5}, "ground_state": {"method": "r²SCAN", "program": "dft", "energy_above_hull_meV_per_atom": 0, "band_gap_eV": 5.5, "band_gap_with_spin_orbit_eV": 5.5, "magnetic_order": "none"}, "notes_on_the_results": {"on_the_method": {"known_error": "In our tests on 19 halides to which it gave over 6 eV, HSE06 was 2 eV narrower than the measured gap on average."}}, "run_times": {"this_property": ["HSE06 single point with band energies, 2 runs (9 atoms): 5 s (25 k-points, bands at 1 k-point) and 16 s (75 k-points, bands at 3 k-points) on 16 vCPUs (Intel Xeon).", "HSE06+SOC single point with band energies (9 atoms, 25 k-points, bands at 1 k-point): 2.6 min on 32 vCPUs (Intel Xeon).", "Together these used 89 vCPU-minutes."]}}